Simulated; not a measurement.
{"formula": "Sm4GaSbS9", "space_group": "Aea2", "property": "relaxed structure and ground state", "method": {"name": "BEEF-vdW", "program": "VASP 6.6.1", "in_general": "The crystal is relaxed with density functional theory in VASP, a plane-wave PAW code, using BEEF-vdW, a nonlocal van der Waals functional that was trained on molecules, solids and surfaces, with spin. DFT starts from a learned potential's guess (PET-MAD or PET-OMat) where that lies near the starting structure, and from the starting structure too where the guess goes far. A few collinear magnetic orders are tried wherever a moment survives, and the relaxation keeps the starting symmetry unless such an order lowers it. All this is at 0 K, for perfectly ordered crystals, without zero-point energy, spin–orbit coupling or a Hubbard U. VASP gives the energies, forces and stresses, and our own optimiser moves the atoms and the cell, with the stress corrected for the finite cutoff.", "caveats": ["Sm's empty 4f level may really lie below the conduction band, and narrow the gap.", "Holding 4f in the core can leave false steps in formation energy against La and Lu, which keep it in the valence. We haven't measured them in BEEF-vdW. A frozen 4f shell overstates the lanthanides' contraction. In our r²SCAN tests against measured cells, insulators' volumes were typically 2% too large with Pr or Nd and 1 to 2% too small with Dy to Tm, against 0.5% too large with Y, La or Lu.", "Our PAW files hold the 4f electrons of Sm in the core, as those of a trivalent ion, so its 4f moments and levels are left out unless a method treats that shell by name."]}, "notes": ["Sm is calculated as trivalent, with its 4f electrons held in the core, so their moment and levels are left out."], "structure": {"cell": {"a": 13.805, "b": 14.208, "c": 14.418}, "sites": [["Sm", "8b", 0.0997, 0.1712, 0], ["Sm", "8b", 0.1042, 0.1106, 0.4495], ["Sm", "8b", 0.1841, 0.1655, 0.7175], ["Sm", "8b", 0.1877, 0.3906, 0.4899], ["Ga", "8b", 0.0909, 0.3953, 0.2265], ["Sb", "8b", 0.1133, 0.4219, 0.7624], ["S", "4a", 0, 0, 0.0063], ["S", "4a", 0, 0, 0.6354], ["S", "8b", 0.0102, 0.1928, 0.8194], ["S", "8b", 0.0698, 0.2538, 0.5742], ["S", "8b", 0.0808, 0.0933, 0.2529], ["S", "8b", 0.0998, 0.4103, 0.9338], ["S", "8b", 0.1887, 0.302, 0.1321], ["S", "8b", 0.1977, 0.4866, 0.3137], ["S", "8b", 0.2458, 0.2326, 0.3853], ["S", "8b", 0.2475, 0.0578, 0.0695]], "relaxed_in": "BEEF-vdW", "starting_structure": "a measured one from the Crystallography Open Database", "before_relaxation": {"space_group": "Aea2", "cell": {"a": 13.64, "b": 13.983, "c": 14.166}, "sites": [["Sm", "8b", 0.101, 0.1722, 0], ["Sm", "8b", 0.1038, 0.1119, 0.4441], ["Sm", "8b", 0.1811, 0.1655, 0.7157], ["Sm", "8b", 0.1855, 0.391, 0.4881], ["Ga", "8b", 0.0925, 0.395, 0.2263], ["Sb", "8b", 0.1131, 0.421, 0.7585], ["S", "4a", 0, 0, 0.0058], ["S", "4a", 0, 0, 0.6374], ["S", "8b", 0.0054, 0.195, 0.8206], ["S", "8b", 0.068, 0.2527, 0.5737], ["S", "8b", 0.0819, 0.0933, 0.2454], ["S", "8b", 0.0998, 0.4109, 0.9306], ["S", "8b", 0.1901, 0.3033, 0.1315], ["S", "8b", 0.1982, 0.4878, 0.3125], ["S", "8b", 0.2464, 0.2344, 0.3826], ["S", "8b", 0.2498, 0.0571, 0.0682]]}}, "values": {"volume_Å3_per_atom": 23.57, "density_g_per_cm3": 5.08, "formation_energy_eV_per_atom": -1.595, "band_gap_eV": 2.28, "least_direct_gap_eV": 2.29, "magnetic_order_without_4f_moments": "none"}, "measured": ["Measured at an unlisted temperature: a = 13.640 Å, b = 13.983 Å and c = 14.166 Å (Chen et al., Journal of the American Chemical Society, 2011; COD 4105840). The relaxed volume is 4.7% larger. In the measured cell, the relaxed fractional coordinates put every atom within 0.09 Å of its measured place."], "notes_on_the_results": {"notes": ["Relaxed Sm₄GaSbS₉: space group Aea2, 60 atoms in the primitive cell, 23.57 Å³ per atom, 5.08 g/cm³", "Neighbours: Sm1 has 7 S (6 at 2.78 to 2.93 and 1 at 3.53 Å) [1 more S at 3.82 Å]. Sm2 has 7 S (6 at 2.76 to 2.86 and 1 at 3.42 Å) [2 more S at 3.72 to 3.80 Å]. Sm3 has 8 S (6 at 2.77 to 2.90 and 2 at 3.44 to 3.66 Å). Sm4 has 7 S at 2.76 to 3.06 Å [1 more S at 3.86 Å]. Ga has 4 S (1 at 2.30, 2 at 2.33 and 1 at 2.35 Å) [GaS₄ tetrahedron, angles 105 to 112°]. Sb has 4 S (2 at 2.48, 1 at 2.69 and 1 at 2.86 Å) [SbS₄, all to one side, with angles of 80 to 161°]. S1 has 4 Sm (2 at 2.80 and 2 at 3.03 Å). S2 has 2 Ga at 2.35 Å (112° apart) and 4 Sm (2 at 3.42 and 2 at 3.66 Å). S3 has 1 Ga at 2.30 Å and 2 Sm at 2.84 and 2.90 Å. S4 and S9 have 4 Sm at 2.76 to 2.89 Å. S5 has 2 Sb at 2.48 and 2.69 Å and 2 Sm at 2.86 and 3.44 Å. S6 has 1 Sb at 2.48 Å and 4 Sm (3 at 2.84 to 3.06 and 1 at 3.53 Å). S7 has 1 Ga at 2.33 Å and 3 Sm (1 at 2.89, 1 at 2.93 and 1 at 2.95 Å). S8 has 1 Ga at 2.33 Å, 1 Sb at 2.86 Å and 2 Sm at 2.89 and 2.90 Å. S10 has 4 Sm (1 at 2.76, 1 at 2.78 and 2 at 2.79 Å). The shortest Sm–Sb distance is 3.81 Å, Sb–Sb 3.84 Å, Ga–Ga 3.89 Å and Sm–Ga 3.90 Å.", "Formation energy: −1.595 eV per atom, from rhombohedral Sm (space group R-3m), α-Ga (space group Cmce), rhombohedral Sb (space group R-3m) and orthorhombic S₈ (space group Fddd).", "Holding 4f in the core can leave false steps in formation energy against La and Lu, which keep it in the valence. We haven't measured them in BEEF-vdW. A frozen 4f shell overstates the lanthanides' contraction. In our r²SCAN tests against measured cells, insulators' volumes were typically 2% too large with Pr or Nd and 1 to 2% too small with Dy to Tm, against 0.5% too large with Y, La or Lu. Sm's empty 4f level may really lie below the conduction band, and narrow the gap.", "Magnetism: no moments survive from a start with parallel spins. Sm's 4f moment is left out, since its 4f electrons are held in the core.", "Band gap (BEEF-vdW): 2.28 eV, indirect, from a point near k = (0.33, 0, 0.22) to the zone-boundary point k = (0, 0, 1). The least direct gap is 2.29 eV, at the zone-boundary point k = (0, 0, 1). Here k is in the reciprocal axes of the conventional cell."]}, "run_times": {"this_calculation": ["The learned potential PET-OMat, first guess at the structure, which DFT may not use (60 atoms): 10 s on 4 vCPUs (AMD EPYC).", "VASP, BEEF-vdW single point, 2 runs (60 atoms): 6.8 min (4 k-points, spin-polarised, light settings) and 19 min (16 k-points) on 32 vCPUs (AMD EPYC).", "The learned potential PET-OMat, finite-difference Hessian to precondition DFT's relaxation (60 atoms): 19 s on 4 vCPUs (AMD EPYC).", "VASP, BEEF-vdW relaxation (60 atoms, 4 k-points, 4 steps): 24 min on 32 vCPUs (AMD EPYC).", "VASP, BEEF-vdW single point with band energies (60 atoms, 8 k-points, bands at 63 k-points): 63 min on 32 vCPUs (AMD EPYC).", "Together these used 60 vCPU-hours."]}}